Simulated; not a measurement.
{"formula": "PrRu4P12", "space_group": "Im-3", "property": "relaxed structure and ground state", "method": {"name": "PBE0", "program": "our DFT code", "in_general": "The crystal is relaxed with density functional theory in our DFT code, a plane-wave PAW code, using PBE0, a hybrid functional with a quarter of exact exchange, with spin. DFT starts from a learned potential's guess (PET-MAD or PET-OMat) where that lies near the starting structure, and from the starting structure too where the guess goes far. A few collinear magnetic orders are tried wherever a moment survives, and the relaxation keeps the starting symmetry unless such an order lowers it. All this is at 0 K, for perfectly ordered crystals, without zero-point energy, spin–orbit coupling, a Hubbard U or long-range dispersion forces. Here r²SCAN relaxes each crystal first and searches its magnetic orders. PBE0 then relaxes it again on a coarser k-mesh, and its energy is corrected to the usual mesh by the change that r²SCAN shows between the two. In HSE06, where we tested it, that leaves an error of about 2 meV per atom in an insulator, and up to 20 in a metal. Where both functionals give a crystal no moments and a gap of over 0.15 eV, and r²SCAN shows that the coarser mesh displaces its structure, that is corrected in the same way.", "caveats": ["Holding 4f in the core can leave false steps in formation energy against La and Lu, which keep it in the valence. We haven't measured them in PBE0. A frozen 4f shell overstates the lanthanides' contraction. In our r²SCAN tests against measured cells, insulators' volumes were typically 2% too large with Pr or Nd and 1 to 2% too small with Dy to Tm, against 0.5% too large with Y, La or Lu.", "Our PAW files hold the 4f electrons of Pr in the core, as those of a trivalent ion, so its 4f moments and levels are left out unless a method treats that shell by name."]}, "notes": ["Pr is calculated as trivalent, with its 4f electrons held in the core, so their moment and levels are left out. Its PAW file is pslibrary's, regenerated by Quantum ESPRESSO 7.5's atomic code with an added f projector that was set by agreement with VASP.", "Holding 4f in the core can leave false steps in formation energy against La and Lu, which keep it in the valence. We haven't measured them in PBE0. A frozen 4f shell overstates the lanthanides' contraction. In our r²SCAN tests against measured cells, insulators' volumes were typically 2% too large with Pr or Nd and 1 to 2% too small with Dy to Tm, against 0.5% too large with Y, La or Lu.", "PBE0 began from r²SCAN's result, and ran on a coarser k-mesh. Its energy is corrected to the usual mesh by the change that r²SCAN shows between the two, which in a metal leaves it uncertain by 5 to 20 meV per atom."], "values": {"volume_Å3_per_atom": 15.21, "density_g_per_cm3": 5.89, "formation_energy_eV_per_atom": -0.848, "band_gap_eV": 0.0, "magnetic_order_without_4f_moments": "ferromagnetic", "net_spin_moment_without_4f_moments_μB_per_formula_unit": 0.59, "largest_atomic_spin_moment_without_4f_moments_μB": 0.03}, "structure": {"cell": {"a": 8.026}, "sites": [["Pr", "2a", 0, 0, 0], ["Ru", "8c", 0.25, 0.25, 0.25], ["P", "24g", 0, 0.1435, 0.3589]], "relaxed_in": "PBE0", "starting_structure": "a calculated one from the Materials Project", "before_relaxation": {"space_group": "Im-3", "cell": {"a": 8.072}, "sites": [["Pr", "2a", 0, 0, 0], ["Ru", "8c", 0.25, 0.25, 0.25], ["P", "24g", 0, 0.1434, 0.3584]]}}, "notes_on_the_results": {"notes": ["Relaxed PrRu₄P₁₂: space group Im-3, 17 atoms in the primitive cell, 15.21 Å³ per atom, 5.89 g/cm³", "Neighbours: Pr has 12 P at 3.10 Å and 8 Ru at 3.48 Å. Ru has 6 P at 2.35 Å and 2 Pr at 3.48 Å [RuP₆ octahedron, angles 82 to 98°]. P has 2 P at 2.26 and 2.30 Å, 2 Ru at 2.35 Å and 1 Pr at 3.10 Å.", "Formation energy: −0.848 eV per atom, from double hcp Pr (space group P6_3/mmc), hcp Ru (space group P6_3/mmc) and black P (space group Cmce; measured enthalpies usually start from red P or else from white P, which lies higher).", "Magnetism: ferromagnetic, with a net moment of 0.59 μB per formula unit (μ₀M = 0.027 T). It lies between the atoms. Pr's 4f moment is left out, since its 4f electrons are held in the core. r²SCAN gives smaller moments or none. These came from a start with parallel high spins in PBE0, which ended 3 meV per atom below its run from r²SCAN's state, before any atom moved. Opposed spins of that size weren't tried, so they may lie lower.", "r²SCAN had relaxed the crystal to 15.51 Å³ per atom.", "Band gap (PBE0): none, so it is a metal."]}, "run_times": {"this_calculation": ["The learned potential PET-OMat, first guess at the structure, which DFT may not use (17 atoms): 8 s on 4 vCPUs (AMD EPYC).", "Our DFT code, r²SCAN single point, 7 runs (17 atoms): from 9 s (5×5×5 k-mesh, light settings) to 15 s (7×7×7 k-mesh) on 4 vCPUs, summing to 90 s.", "Our DFT code, r²SCAN single point (17 atoms, 7×7×7 k-mesh, spin-polarised): 6 s on 16 vCPUs (AMD EPYC).", "Our DFT code, r²SCAN relaxation (17 atoms, 6×6×6 k-mesh, 5 steps): 13 s on 16 vCPUs (AMD EPYC).", "Our DFT code, PBE0 single point, 3 runs (17 atoms, 4×4×4 k-mesh): from 35 s to 3.0 min (spin-polarised) on 16 vCPUs, summing to 6.5 min.", "Our DFT code, PBE0 relaxation, 2 runs (17 atoms, 4×4×4 k-mesh, 5 steps): 2.9 min and 4.8 min (spin-polarised) on 16 vCPUs.", "Together these used 4.0 vCPU-hours."]}}